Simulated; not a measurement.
{"formula": "YPd3Sn2", "space_group": "P6_3/mmc", "property": "Mössbauer parameters", "of": {"nucleus": "119Sn"}, "method": {"name": "r²SCAN", "program": "dft", "known_error": "In our tests its isomer shifts missed 27 measured ones by 0.12 mm/s on average, and its splittings were typically a quarter off, and too large for tin(II)."}, "notes": ["The parameters are for atoms at rest. Velocities are for the γ ray of 23.87 keV. The splitting has the sign of eQVzz, for the excited level's tabulated quadrupole moment Q of −132 mb (Stone, IAEA, INDC(NDS)-0833, 2021).", "The isomer shift is against CaSnO₃ or SnO₂, from the density at the nucleus by a straight line that is fitted to the measured shifts of 27 sites. How well it ranks similar crystals hasn't been tested.", "Spin–orbit coupling is left out, which can move the gradients at and beside Sn. In our tests it moved some heavy elements' by next to nothing, and Bi's in Bi₂Se₃ by over half."], "values": {"sites": {"Sn": {"isomer_shift_mm_per_s": 1.72, "quadrupole_splitting_mm_per_s": -0.71, "Vzz_1e21_V_per_m2": 8.55, "asymmetry": 0, "Vzz_axis": "along c (towards a neighbouring Pd)"}}}, "structure": {"cell": {"a": 4.594, "c": 12.68}, "sites": [["Y", "2b", 0, 0, 0.25], ["Pd", "2a", 0, 0, 0], ["Pd", "4f", "1/3", "2/3", 0.1302], ["Sn", "4f", "1/3", "2/3", 0.5896]], "relaxed_in": "r²SCAN", "starting_structure": "a guess, made by putting other elements into another crystal's structure, and relaxing or resizing it with learned potentials"}, "ground_state": {"method": "r²SCAN", "program": "dft", "energy_above_hull_meV_per_atom": 22, "magnetic_order": "none"}, "notes_on_the_results": {"notes": ["By Löwdin's projections, Sn's valence shell holds 1.38 s and 2.82 p electrons, of which the p orbital along the axis of Vzz holds 0.88 electrons, and the two across it 0.97 each on average. These counts move charge from anions to cations, so they compare only between sites with like neighbours, and to about 0.03 electron. In our tests an imbalance of under 0.2 electron followed the gradient poorly. In a few test crystals an s electron was worth about +3.6 mm/s of shift, and a p electron −0.4."]}, "run_times": {"this_property": ["r²SCAN single point with electric field gradients (12 atoms, 980 k-points): 11 s on 16 vCPUs (AMD EPYC).", "r²SCAN single point with electric field gradients (12 atoms, 484 k-points): 21 s on 4 vCPUs (AMD EPYC).", "r²SCAN single point (12 atoms, 484 k-points): 32 s on 4 vCPUs (AMD EPYC).", "Together these used 6.5 vCPU-minutes."]}}